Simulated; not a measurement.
{"formula": "CsPb(BF4)3", "space_group": "Cm", "property": "electric field gradients and quadrupole couplings", "method": {"name": "r²SCAN", "program": "dft", "known_error": "In our tests on 74 crystals, 83 quadrupole couplings of various elements lay typically 10% from the measured ones, and within 25% four times in five, though small ones can be far off."}, "notes": ["The gradients are for atoms at rest. Vzz is the tensor's principal value of largest size. A coupling is the size of eQVzz/h, for the isotope's tabulated quadrupole moment Q (Stone, IAEA, INDC(NDS)-0833, 2021). A site's number counts its element's sites in the structure's order.", "Spin–orbit coupling is left out, which can move the gradients at and beside Pb. In our tests it moved some heavy elements' by next to nothing, and Bi's in Bi₂Se₃ by over half.", "We haven't compared a gradient at Pb with measurement, so the known error doesn't cover it.", "The remaining notes are on the crystal's structure and ground state.", "Without spin–orbit coupling, the gap in r²SCAN of a halide of Tl or Pb is typically about 10% too narrow.", "With spin–orbit coupling a gap in r²SCAN is usually too narrow, so it needn't be nearer the real one than the gap without."], "caution": "The crystal's structure or ground state is in some doubt; see the notes after the results.", "structure": {"cell": {"a": 9.027, "b": 9.438, "c": 6.502, "beta": 76.68}, "sites": [["Cs", "2a", 0.048, 0, -0.2038], ["Pb", "2a", 0.5925, 0, 0.4254], ["B", "2a", 0.4499, 0, 0.9214], ["B", "4b", 0.3797, 0.2794, 0.4072], ["F", "2a", 0.3021, 0, 1.0329], ["F", "2a", 0.5542, 0, 0.053], ["F", "4b", -0.0196, 0.3799, 0.7869], ["F", "4b", 0.0363, 0.2114, 0.3947], ["F", "4b", 0.3396, 0.1361, 0.4268], ["F", "4b", 0.2981, 0.3534, 0.5854], ["F", "4b", 0.3433, 0.3396, 0.228]], "relaxed_in": "r²SCAN", "starting_structure": "a calculated one from the Materials Project"}, "values": {"sites": {"Cs": {"Vzz_1e21_V_per_m2": -4.24, "asymmetry": 0.47, "isotope": "133Cs", "quadrupole_coupling_size_MHz": 0.351, "highest_NQR_line_MHz": 0.074}, "Pb": {"Vzz_1e21_V_per_m2": 3.97, "asymmetry": 0.72}, "B1": {"Vzz_1e21_V_per_m2": -0.49, "asymmetry": 0.06, "Vzz_axis": "towards a neighbouring F", "isotope": "11B", "quadrupole_coupling_size_MHz": 0.476, "highest_NQR_line_MHz": 0.238}, "B2": {"Vzz_1e21_V_per_m2": 0.086, "asymmetry": 0.79, "Vzz_axis": "at 58° to its shortest bond (to F)", "isotope": "11B", "quadrupole_coupling_size_MHz": 0.085, "highest_NQR_line_MHz": 0.047}, "F1": {"Vzz_1e21_V_per_m2": 14.8, "asymmetry": 0.03}, "F2": {"Vzz_1e21_V_per_m2": 15.5, "asymmetry": 0.03}, "F3": {"Vzz_1e21_V_per_m2": 13.4, "asymmetry": 0.3}, "F4": {"Vzz_1e21_V_per_m2": 13.5, "asymmetry": 0.18}, "F5": {"Vzz_1e21_V_per_m2": 13.5, "asymmetry": 0.24}, "F6": {"Vzz_1e21_V_per_m2": 13.5, "asymmetry": 0.22}, "F7": {"Vzz_1e21_V_per_m2": 14.1, "asymmetry": 0.2}}}, "ground_state": {"method": "r²SCAN", "program": "dft", "energy_above_hull_meV_per_atom": 11, "magnetic_order": "none"}, "notes_on_the_results": {"notes": ["By Löwdin's projections, B1's p orbital along the axis of Vzz holds 0.52 electrons, and the two across it 0.51 each on average; B2's p orbital along the axis of Vzz holds 0.51 electrons, and the two across it 0.52 each on average. These counts move charge from anions to cations, so they compare only between sites with like neighbours, and to about 0.03 electron. In our tests an imbalance of under 0.2 electron followed the gradient poorly.", "The remaining notes are on the crystal's structure and ground state.", "The crystal's relaxation moved far from the starting structure."]}, "run_times": {"this_property": ["r²SCAN single point with electric field gradients (17 atoms, 147 k-points): 13 s on 16 vCPUs (Intel Xeon).", "r²SCAN single point (17 atoms, 147 k-points): 16 s on 16 vCPUs (Intel Xeon).", "Together these used 7.7 vCPU-minutes."]}}